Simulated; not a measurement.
{"formula": "CaGa2Se4", "space_group": "I422", "property": "point defect", "of": {"defect": "Ni on Ga's site"}, "method": {"name": "r²SCAN+rVV10 supercell at one k-point, searched from several starting structures in PBEsol, corrected for its size, and set against HSE06's band edges", "program": "VASP 6.6.1, with our DFT code for the band edges and the permittivity, and pydefect 0.10.1 for the correction", "known_error": "Twenty-nine levels of Ti to Cu, nearly all in tetrahedral semiconductors, were 0.2 eV from measured ones on average, but both in gaps of over 3.5 eV were 0.8 too high; formation energies were 0.5 eV off for Schottky and Frenkel pairs, nearly all in halides, and a like calculation of neutral oxygen vacancies was 0.8 eV off."}, "notes": ["Charges from +3 to −3 were calculated, in a supercell of 56 atoms whose images lie 12.3 Å apart. There, at one mean-value k-point, away from Γ, VASP relaxed 37 defect structures with PBEsol, and then, with r²SCAN+rVV10, the best at each charge that the defect held. A relaxation stops, often at its first step in the second functional, once it is predicted to gain under 4 meV more in the first or 8 meV in the second, and that gain is counted. One that runs out of steps may have up to 50 meV left. The size correction (after Kumagai and Oba) uses a static permittivity of 11.6 to 18.2 by axis.", "The remaining notes are on the crystal's structure and ground state.", "The gap in r²SCAN+rVV10 is typically 20 to 30% too narrow, by our tests."], "values": {"host_band_gap_eV": 2.63, "stable_charges": [1, 0, -1, -2], "transition_levels": [{"charges": "+1/0", "above_valence_band_eV": 0.16, "below_conduction_band_eV": 2.47}, {"charges": "0/-1", "above_valence_band_eV": 0.94, "below_conduction_band_eV": 1.68}, {"charges": "-1/-2", "above_valence_band_eV": 2.32, "below_conduction_band_eV": 0.31}], "formation_energy_with_fermi_level_at_valence_band_top_eV": {"+2": 1.43, "+1": 1.09, "0": 1.25, "-1": 2.19, "-2": 4.51, "-3": 7.88}, "formation_energy_with_fermi_level_in_mid_gap_eV": 0.88, "growth_for_these_energies": {"favours_the_defect": "most", "chemical_potentials_from_elements_at_0_K_eV": {"Ni": -0.57, "Ga": -1.38}, "in_equilibrium_with": ["the phases into which the crystal would decompose, in its place", "solid Ga₂Se₃ from the Materials Project", "solid Ni₃Se₄ from the Materials Project", "solid NiSe₂ from the Materials Project"]}, "unpaired_electrons": {"+1": null, "0": null, "-1": 2, "-2": 1}, "capture_of_a_carrier": {"charge_before": 0, "captures": "electron", "zero_phonon_line_eV": 1.68, "relaxation_energy_eV": 0.51, "mean_phonon_energy_meV": 15, "huang_rhys_factor": 33.2, "classical_barrier_to_nonradiative_capture_eV": 0.67, "emission_peak_if_radiative_eV": 1.17, "emission_width_at_300_K_eV": 0.39}}, "structure": {"cell": {"a": 7.487, "c": 6.196}, "sites": [["Ca", "2a", 0, 0, 0], ["Ga", "4c", 0, 0.5, 0], ["Se", "8j", 0.1749, 0.6749, 0.25]], "relaxed_in": "r²SCAN+rVV10", "starting_structure": "a calculated one from the Alexandria database"}, "ground_state": {"method": "r²SCAN+rVV10", "program": "our DFT code", "energy_above_hull_meV_per_atom": 34, "magnetic_order": "none"}, "notes_on_the_results": {"notes": ["Aligned by the mean electrostatic potential, HSE06's valence-band top lies 0.27 eV below r²SCAN+rVV10's, and its conduction-band bottom 0.32 eV above r²SCAN+rVV10's, whose gap is 2.04 eV with the supercell's settings. Unless it is said below, a deep level stays put while those edges move, so its depth changes by that edge's shift.", "At a charge of −1, with two unpaired electrons and 79% of the atoms' spin on one Ni, it has 4 Se at 2.38 to 2.44 Å, where Ga had 4 Se at 2.41 Å. At a charge of −2, with one unpaired electron and 89% of the atoms' spin on one Ni, it has 4 Se at 2.43 Å, where Ga had 4 Se at 2.41 Å. At a charge of 0, with three unpaired electrons and 61% of the atoms' spin on one Ni, it has 4 Se at 2.36 Å, where Ga had 4 Se at 2.41 Å. At a charge of +1, with two unpaired electrons and 64% of the atoms' spin on one Ni, it has 4 Se at 2.30 Å, where Ga had 4 Se at 2.41 Å.", "These energies put the crystal 25 meV per atom above its competing phases of other formulas, which is within the functional's error, so it is taken as level with them, which narrows the chemical potentials' range or fixes them.", "At a charge of 0 the defect can capture an electron from the conduction-band bottom, which frees 1.68 eV. The atoms then move, by 2.9 amu^½ Å in mass-weighted distance, and give 0.51 eV to phonons, so the emission peaks at 1.17 eV. Of that relaxation, 0.18 eV is the correction for the cell's size, mostly for the ions' polarisation beyond it. The motion and its forces are only those within the cell. By the forces that set off that motion, the phonons' mean energy is 15 meV, and so the Huang–Rhys factor is 33. That makes the band 0.21 eV wide at half its height in the cold, and 0.39 eV at 300 K. The two states' parabolas cross 0.67 eV up, which is the classical barrier to capture without light. Any error in HSE06's gap passes into these energies. Stiff modes rule the phonons' mean energy, so the Huang–Rhys factor is a lower bound. This isn't the light of a transition within Ni's own d or f shells, which wasn't calculated. In our tests in GaN, this method's emission peaks were 0.15 to 0.9 eV too low.", "Where Ni has a partly filled d or f shell, its levels are less sure, since r²SCAN misplaces such a shell. The spin isn't settled, since with no unpaired electrons the charge of +1 lies only about 0.11 eV higher than with two; and with one unpaired electron the charge of 0 lies only about 0.12 eV higher than with three.", "With the Fermi level less than 0.43 eV below the conduction-band bottom its energy is below zero, so it would form until it had pushed the Fermi level back.", "At a charge of +2 and −3, where it isn't stable, the last carriers may be the band's own, which only so small a cell holds near the defect. The level (+1/0) lies inside r²SCAN's own valence band, and would leave the gap if it moved with that edge to HSE06's. The level (−1/−2) lies inside r²SCAN's own conduction band, and would leave the gap if it moved with that edge to HSE06's. Only the nearest neighbours are listed, so longer bonds may be left out. HSE06 often makes so wide a gap too narrow, by a few tenths of an eV or, in the widest, by over 2 eV, so levels may lie further from one edge or both than is given, and one just inside the true gap may be missed. The edges' error also passes into the formation energies of charged states, and of those with a shallow or localised carrier.", "The remaining notes are on the crystal's structure and ground state.", "The crystal lies 34 meV per atom above another structure of this formula, a measured one (COD 1537523) in space group Fddd."]}, "run_times": {"this_property": ["Our DFT code, r²SCAN single point, 2 runs (7 atoms): 6 s (45 k-points) and 11 s (6×6×6 k-mesh) on 4 vCPUs (AMD EPYC).", "Our DFT code, r²SCAN single point with band energies, 4 runs (7 atoms): from 4 s (5×5×5 k-mesh, bands at 4 k-points) to 14 s (45 k-points, bands at 61 k-points) on 4 vCPUs (AMD EPYC), summing to 35 s.", "Our DFT code, HSE06 single point with band energies (7 atoms, 45 k-points, bands at 6 k-points): 69 s on 16 vCPUs (Intel Xeon).", "Our DFT code, r²SCAN DFPT Γ-point phonons, permittivity and Born charges with their ground state (7 atoms, 5×5×5 k-mesh, further k-points of its own for the field's response): 53 s on 16 vCPUs (Intel Xeon).", "pydefect, finite-size charge corrections, 42 runs: 2 to 5 s each on 4 vCPUs, summing to 1.8 min.", "Its runs, timed or not, include those on the perfect crystal, and any on an element, but not those behind its hull of competing phases."]}}